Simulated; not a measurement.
{"formula": "GaF3", "space_group": "R-3c", "property": "point defect", "of": {"defect": "Zn on Ga's site"}, "method": {"name": "DD-RSH-CAM supercell at one k-point, with the atoms held where r²SCAN left them after a search in PBEsol, and corrected for its size", "program": "VASP 6.6.1, with our DFT code for the band gap and the permittivities, and pydefect 0.10.1 for the correction", "known_error": "Four deep acceptors' levels were 0.4 to 1.2 eV deeper than measured."}, "notes": ["Charges from +1 to −1 were calculated, in a supercell of 64 atoms whose images lie 9.9 Å apart. There, at one mean-value k-point, away from Γ, VASP relaxed nine defect structures with PBEsol, and then, with r²SCAN, the best at each charge that the defect held. A relaxation stops, often at its first step in the second functional, once it is predicted to gain under 4 meV more in the first or 8 meV in the second, and that gain is counted. One that runs out of steps may have up to 50 meV left. The size correction (after Kumagai and Oba) uses a static permittivity of 5.8 to 6.6 by axis.", "No charge more negative than −1 was calculated, so any level at which this Zn takes electrons into its own s shell is missing. Only the nearest neighbours are listed, so longer bonds may be left out.", "In our tests on seven alkali halides, DD-RSH-CAM's gap was within 0.45 eV of the measured one in five, and 0.8 and 1.3 eV too wide in the two fluorides. So this gap may be too wide, and levels may lie nearer one edge or both than is given.", "The remaining notes are on the crystal's structure and ground state.", "The gap of a halide in r²SCAN is typically 25 to 35% too narrow, by our tests."], "caution": "Some of these results are doubtful; see the notes after them.", "values": {"host_band_gap_eV": 12.08, "stable_charges": [0, -1], "further_charges_may_be_stable": true, "transition_levels": [{"charges": "0/-1", "above_valence_band_eV": 4.01, "below_conduction_band_eV": 8.07}]}, "structure": {"cell": {"a": 4.936, "c": 13.1}, "sites": [["Ga", "6b", 0, 0, 0], ["F", "18e", 0.3805, 0, 0.25]], "relaxed_in": "r²SCAN", "starting_structure": "a measured one from the Crystallography Open Database"}, "ground_state": {"method": "r²SCAN", "program": "our DFT code", "energy_above_hull_meV_per_atom": 0, "magnetic_order": "none"}, "notes_on_the_results": {"notes": ["VASP then ran DD-RSH-CAM on three of the defect's structures and on the perfect cell, with the atoms held. Those are the states that were stable in r²SCAN or might become so, and the hybrid hasn't tested any other charge. The valence-band top is the perfect cell's highest level, moved by r²SCAN's step from its k-point to the true top, and the gap of 12.1 eV is DD-RSH-CAM's by our DFT code. DD-RSH-CAM's share of exact exchange falls from 100% at short range to 45% at long range, which is the inverse of the crystal's electronic permittivity, and is half way between at 0.3 Å.", "As the Fermi level rises through the gap, the defect's charge goes from 0 to −1. (0/−1) lies 4.01 eV above the valence-band top and 8.07 eV below the conduction-band bottom. No positive state was found to be stable in the gap (but no starting structure put a second hole into the first one's distortion).", "Counting from the valence-band top, the study from r²SCAN's energies, in HSE06's gap of 7.7 eV, has (0/−1) at 3.70 eV. That puts (0/−1) 4.05 eV below HSE06's conduction-band bottom. That study's energy at a charge of 0 isn't plain r²SCAN's, whose self-interaction tends to spread a carrier. The trapped hole's energy is taken from its orbital, as calculated in the same structure without that carrier.", "At a charge of −1, it has 6 F at 1.99 Å, where Ga had 6 F at 1.89 Å. At a charge of 0, with one unpaired electron and 49% of the atoms' spin on one Zn, it has 6 F at 1.86 to 1.99 Å, where Ga had 6 F at 1.89 Å.", "At a charge of −1, DD-RSH-CAM leaves a force of 0.8 eV/Å, net of any in the perfect cell, on an atom, so that state might gain up to some tenths of an eV by relaxing. With self-interaction taken out, the study in r²SCAN traps a hole 3.70 eV from the valence-band top, at a charge of 0. Methods can differ by half an eV or more on such a carrier, even on one structure."]}, "run_times": {"this_property": ["Our DFT code, r²SCAN DFPT permittivity and Born charges with their ground state (8 atoms, 100 k-points, further k-points of its own for the field's response): 12 s on 4 vCPUs (AMD EPYC).", "Our DFT code, RPA@r²SCAN dielectric matrix at one q-point with its ground state (8 atoms, 9 k-points, 827 empty bands, 150 eV screening cutoff): 20 s on 4 vCPUs (Intel Xeon).", "Our DFT code, DD-RSH-CAM single point (8 atoms, 4×4×4 k-mesh): 7 s on 16 vCPUs (AMD EPYC).", "Our DFT code, DD-RSH-CAM's screened stand-in single point with band energies (8 atoms, 4×4×4 k-mesh, bands at 2 k-points): 19 s on 16 vCPUs (Intel Xeon).", "Our DFT code, r²SCAN single point (8 atoms, 100 k-points): 3 s on 4 vCPUs (AMD EPYC 9R45).", "Our DFT code, HSE06 single point with band energies (8 atoms, 4×4×4 k-mesh, bands at 2 k-points): 14 s on 16 vCPUs (Intel Xeon).", "Our DFT code, r²SCAN single point with band energies (8 atoms, 6×6×6 k-mesh, bands at 4 k-points): 5 s on 4 vCPUs (Intel Xeon).", "Our DFT code, r²SCAN DFPT Γ-point phonons, permittivity and Born charges with their ground state (8 atoms, 100 k-points, further k-points of its own for the field's response): 25 s on 4 vCPUs (AMD EPYC).", "pydefect, finite-size charge corrections, 16 runs: 2 to 3 s each on 4 vCPUs, summing to 35 s.", "Its runs, timed or not, include those on the perfect crystal, and the semilocal search for the defect's structures."]}}